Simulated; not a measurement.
{"formula": "La3AgO6", "space_group": "P2/m", "property": "point defect", "of": {"defect": "Cl on O's site", "site": ["O", "4o", 0.1375, 0.2487, 0.8332]}, "method": {"name": "r²SCAN supercell at one k-point, searched from several starting structures in PBEsol, corrected for its size, and set against HSE06's band edges", "program": "VASP 6.6.1, with our DFT code for the band edges and the permittivity, and pydefect 0.10.1 for the correction"}, "notes": ["The remaining notes are on the crystal's structure and ground state.", "In our tests on oxides and fluorides of Cu or Ag that is beyond divalent, the gap in r²SCAN was typically 45 to 65% narrower than HSE06's, which may itself be too wide."], "caution": "Some of these results are doubtful; see the notes after them.", "values": {"host_band_gap_eV": 2.47, "stable_charges": null, "transition_levels": [{"charges": "+1/0", "above_valence_band_eV": null, "below_conduction_band_eV": null}, {"charges": "0/-1", "above_valence_band_eV": null, "below_conduction_band_eV": null}], "formation_energy_with_fermi_level_at_valence_band_top_eV": {"+1": 0.45, "0": null, "-1": 4.37}, "formation_energy_with_fermi_level_in_mid_gap_eV": null, "growth_for_these_energies": {"chemical_potentials_from_elements_at_0_K_eV": {"Cl": -1.6, "O": -0.55}, "in_equilibrium_with": ["solid La₂AgO₄ (structure by analogy)", "solid La₂O₃ from the Materials Project", "solid LaOCl from the Materials Project"]}, "unpaired_electrons": {"+1": 0, "0": 1, "-1": 0}}, "structure": {"cell": {"a": 3.979, "b": 5.754, "c": 6.978, "beta": 104.16}, "sites": [["Ag", "1a", 0, 0, 0], ["La", "1c", 0, 0, 0.5], ["La", "2n", 0.3854, 0.5, 0.2258], ["O", "2l", 0.5, 0.2538, 0.5], ["O", "4o", 0.1375, 0.2487, 0.8332]], "relaxed_in": "r²SCAN", "starting_structure": "a calculated one, made by putting other elements into a structure from the Materials Project or the Crystallography Open Database and relaxing it with the learned potential PET-OMat"}, "ground_state": {"method": "r²SCAN", "program": "our DFT code", "energy_above_hull_meV_per_atom": 0, "magnetic_order": "none"}, "notes_on_the_results": {"notes": ["Charges from +1 to −1 were calculated, in a supercell of 60 atoms whose images lie 10.5 Å apart. There, at one mean-value k-point, away from Γ, VASP relaxed 13 defect structures with PBEsol, and then, with r²SCAN, the best at each charge that the defect held. A relaxation stops, often at its first step in the second functional, once it is predicted to gain under 4 meV more in the first or 8 meV in the second, and that gain is counted. One that runs out of steps may have up to 50 meV left. The size correction (after Kumagai and Oba) uses a static permittivity of 15 to 22 by axis. Of three sites it is on the one that is lowest at a charge of +1, by 0.00 and 0.36 eV in PBEsol. Its other charges were started only there, and on another site its levels may differ.", "Aligned by the mean electrostatic potential, HSE06's valence-band top lies 0.76 eV below r²SCAN's, and its conduction-band bottom 0.32 eV above r²SCAN's, whose gap is 1.39 eV with the supercell's settings. Unless it is said below, a deep level stays put while those edges move, so its depth changes by that edge's shift.", "The charges' crossing (+1/−1) lies 1.96 eV above the valence-band top.", "At a charge of +1, it has 1 Ag at 2.24 Å and 3 La at 2.81 to 3.00 Å, where O had 1 Ag at 2.00 Å and 3 La at 2.48 to 2.67 Å, and lies 0.5 Å off the site. At a charge of −1, it has 1 Ag at 2.57 Å, 4 La at 2.85 to 3.01 Å and 4 O at 2.87 to 3.13 Å, where O had 1 Ag at 2.00 Å, 4 La at 2.48 to 3.04 Å and 4 O at 2.80 to 3.23 Å, and lies 0.5 Å off the site, and one Ag atom has moved 1.2 Å off its site. At a charge of 0 the defect has the localised electron. 35% of its orbital is on one Ag, with 41% in all on three O and 8% on one Cl nearby. The Ag's 3 bonds to O, of 1.93 to 2.00 Å, lengthen by 0.10 Å, and its bond to Cl, of 2.24 Å, lengthens by 0.06 Å.", "By these energies the crystal can't form from O₂ at 1000 K and 1 bar (−1.10 eV for O), so the growth that needs the least of that gas is taken, whether or not it is the best.", "The following capture's numbers are only for information, and aren't settled, since the energy of one of its two charges isn't. At a charge of 0 the defect can capture a hole from the valence-band top, which frees 1.66 eV. The atoms then move, by 2.1 amu^½ Å in mass-weighted distance, and give 0.59 eV to phonons, so the emission peaks at 1.08 eV. Of that relaxation, 0.21 eV is the correction for the cell's size, mostly for the ions' polarisation beyond it. The motion and its forces are only those within the cell. By the forces that set off that motion, the phonons' mean energy is 50 meV, and so the Huang–Rhys factor is 12. That makes the band 0.40 eV wide at half its height in the cold, and 0.47 eV at 300 K. The two states' parabolas cross 0.49 eV up, which is the classical barrier to capture without light. Any error in HSE06's gap passes into these energies.", "At a charge of 0 the electron is loosely trapped. In our tests such ones came out up to 1.1 eV deeper than in HSE06, so that charge's energy and levels aren't settled. That charge may be the lowest in mid-gap, so the energy there isn't settled.", "These numbers aren't settled, and are only for information. The charges that came out stable are +1, 0 and −1. With the Fermi level at the valence-band top, the formation energy came out at 2.11 eV at a charge of 0. A localised carrier's energy is from an orbital of the distorted cell without it, and moves with its band edge from r²SCAN to HSE06. Counted from the valence-band top, the runs put the level (+1/0) at 1.66 eV and the level (0/−1) at 2.26 eV. In mid-gap the formation energy came out at 1.68 eV.", "Only the nearest neighbours are listed, so longer bonds may be left out. HSE06 often makes so wide a gap too narrow, by a few tenths of an eV or, in the widest, by over 2 eV, so levels may lie further from one edge or both than is given, and one just inside the true gap may be missed. The edges' error also passes into the formation energies of charged states, and of those with a shallow or localised carrier.", "The remaining notes are on the crystal's structure and ground state.", "The crystal's relaxation began in space group P-1 with 10 atoms in the primitive cell, and ended within 0.03 Å of the higher symmetry of space group P2/m."], "on_the_method": {"known_error": "Twenty donors' levels were 0.15 eV from measured ones on average, but the seven deeper than 0.1 eV were 0.4 off and the worst 1.4; formation energies were 0.5 eV off for Schottky and Frenkel pairs, nearly all in halides, and a like calculation of neutral oxygen vacancies was 0.8 eV off."}}, "run_times": {"this_property": ["Our DFT code, r²SCAN single point (10 atoms, 60 k-points): 18 s on 4 vCPUs (Intel Xeon).", "Our DFT code, r²SCAN single point (10 atoms, 256 k-points): 6 s on 16 vCPUs (AMD EPYC).", "Our DFT code, HSE06 single point with band energies (10 atoms, 108 k-points, bands at 4 k-points): 3.4 min on 16 vCPUs (Intel Xeon).", "Our DFT code, r²SCAN single point with band energies (10 atoms, 128 k-points, bands at 4 k-points): 22 s on 4 vCPUs (Intel Xeon).", "Our DFT code, r²SCAN DFPT Γ-point phonons, permittivity and Born charges with their ground state (10 atoms, 90 k-points, further k-points of its own for the field's response): 38 s on 16 vCPUs (AMD EPYC).", "pydefect, finite-size charge corrections, 19 runs: 2 to 4 s each on 4 vCPUs, summing to 51 s.", "Its runs, timed or not, include those on the perfect crystal, and any on an element, but not those behind its hull of competing phases."]}}